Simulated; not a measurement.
{"step": "MoOBr* → MoO* + Br*", "face": "Mo(110)", "about": "Part of a network of reactions for the thermal atomic layer deposition of Mo on itself. The slab was cut from the crystal at rev-vdW-DF2's lattice (a = 3.149 Å), and is 6.7 Å thick, with its lowest 50% of atoms held. In rev-vdW-DF2's tests of this slab with Cl, CO and an adatom, a finer k-mesh than the energies' moved an energy of adsorption by up to 0.03 eV (1.5%), a wider cell (where the site was the same) by 0.02 eV (0.8%), and more held layers by 0.02 eV (0.9%), where the percentages are of those energies' mean size. ", "method": "Plane-wave PAW DFT in our DFT code. rev-vdW-DF2 made the structures and vibrations, from starts that learned potentials proposed, and r²SCAN+rVV10, optB88-vdW and RPBE are single points on those structures. optB88-vdW is close kin to rev-vdW-DF2, so their agreement shows little, and RPBE has no dispersion, so it binds large fragments too weakly. A star marks what is adsorbed. Each fragment is alone in its cell on a clean face, where a film that grows is crowded and rough. Energies are electronic, with no zero-point energy unless they say so. The slab is Mo64, with its lowest 32 atoms held, in a cell of 1.12 nm² by 22.5 Å, with a dipole correction. Its k-mesh is 2×2 shifted for structures and 3×3 for energies, which are extrapolated from a Gaussian smearing of 0.2 eV. Each energy had a search for lower electronic states. rev-vdW-DF2's also tested for a magnet, and the other methods have spin only where it found one. Wavenumbers are with the slab held still, so by the reduced mass the stretch of a bond to one of its atoms is too low, by up to about half where that atom is much the lighter. Reactants and products are each at their lowest found, and apart, from runs that aren't among those timed here. Atoms count as bonded within 1.22 times the sum of their covalent radii plus 0.1 Å, and hollows of different stacking aren't told apart.", "search": "The learned potential PET-MAD began 18 scans and 40 guesses with the bonds half made, and refined the lowest, which it also tried at 24 other places. Another learned potential climbed from 32 copies of the lowest tops. DFT tried 4 of the lowest paths, and a lower one may exist. Moves between sites and conformers are taken to be faster than the step. One calculator jumped between all these structures, which is the likely cause of any warning on its trajectory's energy.", "known_errors": ["Against 15 barriers of small molecules on Ru, Rh, Ir and NiAl, derived from measurements (three are those of functionals that match molecular beams, one of them RPBE), the mean absolute error was 0.41 eV (46% of the mean size) in rev-vdW-DF2, 0.50 (55%) in r²SCAN+rVV10, 0.35 (39%) in optB88-vdW and 0.16 (18%) in RPBE. On average rev-vdW-DF2 put the 7 from the gas 0.56 eV (77%) too low, the 5 splittings on the surface 0.29 eV (31%) too low and the 3 recombinations 0.28 eV (22%) too high. In rev-vdW-DF2, 29 differences between them of over 0.2 eV (0.87 on average) were 58% off, and 86% had the right sign. So rev-vdW-DF2 missed our pass mark (0.2 eV and 25%, with differences under 50% off and 85% right in sign). RPBE met it. Trends between faces are barely tested. No measured case had a halogen, a precursor or a large ligand, or was on Mo or a silicide.", "In all 26 whole reactions that were checked against tabulated enthalpies (of metal halides, carbonyls and RuO₄), all four methods put the way from the gaseous precursor to the film too far uphill, by a mean 1.6 to 1.9 eV a molecule (47% to 57% of the mean size). Their spread doesn't show this error, and how it's shared among the steps is unknown.", "A random 162 steps were searched again on PET-MAD alone, about three times as hard and from another seed. In rev-vdW-DF2 its top was over 0.1 eV lower (about 14% of a typical barrier) in 24, and that much higher in 11. Only 10 of the lower ones were converged saddles that lead to the products, and those were at most 0.5 eV lower.", "As a test of the program alone, VASP made r²SCAN+rVV10 single points on the same structures for 1099 steps of smaller fragments without spin. Its barriers differed from our DFT code's by a mean 0.004 eV (0.6% of their mean size), and by at most 0.03."], "outcome": "The top is a saddle that was converged on DFT's forces, with a negative curvature along its mode. DFT relaxations from its two sides gave the structures before and after it. Those could stop at 0.05 eV/Å, so either may be a shelf and no true minimum.", "top_above_the_reactants_eV": {"rev-vdW-DF2": 0.31, "r²SCAN+rVV10": 0.3, "optB88-vdW": 0.32, "RPBE": 0.36, "range": "0.06 eV, 19% of their mean size (0.02 eV without RPBE)"}, "reaction_energy_eV": {"rev-vdW-DF2": 0.12, "r²SCAN+rVV10": 0.09, "optB88-vdW": 0.14, "RPBE": 0.2, "range": "0.11 eV, 80% of their mean size (0.05 eV without RPBE)", "signs": "agree"}, "rates": {"about": "By transition-state theory, at kT/h over the highest in free energy of the top and the two sides, with no tunnelling, diffusion or count of equivalent paths. Where two fragments meet, a constant is per site, and is to be multiplied by both coverages. The adsorbate's atoms vibrate harmonically on a rigid slab, with imaginary modes and those under 50 cm⁻¹ raised to that, which understates the entropy of what is loosely bound.", "°C": [200, 300, 400], "forward": {"rev-vdW-DF2_zero_point_change_to_the_top_eV": -0.01, "rev-vdW-DF2_prefactor_over_the_top_at_300_°C_per_s": "3.9e+12", "log10_rate_constant_per_s": {"rev-vdW-DF2": [9.4, 10.0, 10.4], "r²SCAN+rVV10": [9.5, 10.1, 10.5], "optB88-vdW": [9.3, 9.9, 10.3], "RPBE": [8.9, 9.6, 10.0], "range": [0.6, 0.5, 0.5], "range_without_RPBE": [0.2, 0.2, 0.2]}}, "backward": {"rev-vdW-DF2_zero_point_change_to_the_top_eV": -0.01, "rev-vdW-DF2_prefactor_over_the_top_at_300_°C_per_s": "4.2e+12", "log10_rate_constant_per_s": {"rev-vdW-DF2": [10.6, 11.0, 11.3], "r²SCAN+rVV10": [10.4, 10.8, 11.1], "optB88-vdW": [10.8, 11.1, 11.3], "RPBE": [10.9, 11.3, 11.5], "range": [0.5, 0.5, 0.4], "range_without_RPBE": [0.4, 0.3, 0.2]}}}, "in_rev-vdW-DF2": {"apart": {"MoOBr*": "Mo to 4 Mo; Br to 1 Mo; O to 3 Mo", "MoO*": "Mo to 4 Mo; O to 3 Mo", "Br*": "Br to 3 Mo"}, "along_the_path": {"before": {"eV_against_the_top_on_the_structures_mesh": -0.3, "parting_Mo1–Br2_Å": 2.77, "bonded": "Mo to 4 Mo; Br to 3 Mo; O to 3 Mo"}, "top": {"eV_against_the_top_on_the_structures_mesh": 0.0, "parting_Mo1–Br2_Å": 3.33, "bonded": "Mo to 4 Mo; Br to 2 Mo; O to 3 Mo"}, "after": {"eV_against_the_top_on_the_structures_mesh": -0.15, "parting_Mo1–Br2_Å": 3.96, "bonded": "Mo to 4 Mo; Br to 3 Mo; O to 3 Mo"}}, "at_the_top": {"bonds_to_the_slab_Å": {"Mo1–Mo(s)": [2.42, 2.45, 2.71, 2.99], "Br2–Mo(s)": [2.62, 2.77], "O3–Mo(s)": [2.1, 2.1, 2.31]}, "own_bonds_Å": {"Mo1–O3": 2.1}, "bader_charge_e": -1.31, "bader_charges_e": {"Mo1": 0.34, "Br2": -0.54, "O3": -1.11}, "work_function_eV": {"clean": 4.84, "with_it": 4.44}, "d_band_centre_of_the_bonded_atoms_when_clean_eV": -0.21, "largest_move_of_a_slab_atom_Å": 0.15, "wavenumbers_cm-1": "54i 47 89 121 154 211 285 361 456", "structure_Å": "Mo1 0.00 0.00 1.84; Br2 -2.37 2.28 2.34; O3 0.49 -2.01 1.43; Mo(s) -0.87 -1.33 -0.02; Mo(s) -1.66 1.20 0.06; Mo(s) 2.02 -1.40 0.12; Mo(s) 1.06 1.22 0.04; Mo(s) -2.63 3.86 0.08; Mo(s) 0.21 -3.87 0.11"}}, "run_times": ["a search for a fragment's poses with the learned potential PET-MAD (67 atoms): 332 s on 16 vCPUs (AMD EPYC).", "a search for a step's saddles with the learned potential PET-MAD (67 atoms): 408 s on 16 vCPUs (AMD EPYC).", "rev-vdW-DF2 search for a saddle and its ends in our DFT code, with the learned potential PET-MAD choosing the steps, 2 runs (67 atoms): 382 to 937 s each on 16 vCPUs (AMD EPYC).", "rev-vdW-DF2 relaxation of a slab in our DFT code (64 atoms): 29 s on 16 vCPUs (AMD EPYC).", "rev-vdW-DF2 single point on a slab in our DFT code, with a search for lower electronic states, 3 runs (64 to 67 atoms): 19 to 373 s each on 16 vCPUs (AMD EPYC).", "r²SCAN+rVV10 single point on a slab in our DFT code, with a search for lower electronic states, 2 runs (64 to 67 atoms): 123 to 166 s each on 16 vCPUs (AMD EPYC).", "optB88-vdW single point on a slab in our DFT code, with a search for lower electronic states, 2 runs (64 to 67 atoms): 37 to 63 s each on 16 vCPUs (AMD EPYC).", "RPBE single point on a slab in our DFT code, with a search for lower electronic states, 2 runs (64 to 67 atoms): 32 to 40 s each on 16 vCPUs (AMD EPYC).", "searches for saddles and their ends with a learned potential, and not DFT (67 atoms): 4 s on one shared H100.", "rev-vdW-DF2 force constants of an adsorbate by finite differences in our DFT code (67 atoms): 304 s on 16 vCPUs (AMD EPYC)."]}